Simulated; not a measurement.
{"formula": "Ba4Ag3", "space_group": "R-3m", "property": "orbital make-up of the electronic states", "method": {"name": "r²SCAN, with Löwdin's projections of the states", "program": "our DFT code", "known_error": "In our tests on 61 crystals, our DFT code and VASP agreed within 0.05 eV on a centre and 1 point on a share nine times in ten, but another choice of orbitals often changes a share by 10 to 60% of itself, and typically moves a centre by 0.1 eV, or by 0.3 for an early metal's d and 0.7 for a metal's p."}, "notes": ["Our DFT code projects the states on free atoms' orbitals, made orthogonal by Löwdin's method, and our own script averages over energy, so counts and shares are approximate.", "A shell's centre is the mean energy of the middle 80% of its filled states, over all its element's atoms, and its marks are the means around their 10% and 90% points. Its count includes its share of the bonds, so a formally empty shell has one too.", "Energies are from the Fermi level, and states are counted down to −12 eV, or −17 for Ba 5p. A shell may have gaps between its marks, so its centre is a mean and needn't be a level. Weight in a distant band can pull a mark far out, and the centre too.", "Densities of states are of both spins, and are converged to about 5%, except beside narrow peaks and in dips. Those at the Fermi level are averaged over about 0.1 eV, so beside a steep edge they take in its tail.", "The rest of the states lies in shells that aren't named, such as most elements' outer s, or in no orbital, as between the atoms. Most metals' empty p shells aren't projected on, so their neighbours' counts and shares take in part of that weight.", "The empty d shell of Ba is projected on for the shares, and not for the counts.", "The d shell of Ba is wide enough to take in part of the neighbours' states, so its weight at the Fermi level can be too high.", "These states are calculated without spin–orbit coupling, which would split Ba 5p."], "values": {"filled_shells": {"Ba 5p": {"electrons_per_atom": 6.0, "centre_eV": -14.57, "lower_mark_eV": -14.9, "upper_mark_eV": -14.3}, "Ag 4d": {"electrons_per_atom": 9.9, "centre_eV": -4.93, "lower_mark_eV": -5.0, "upper_mark_eV": -4.8}}, "states_at_the_fermi_level_per_eV_per_atom": 0.9, "mean_states_per_eV_per_atom_in_ranges_from_the_fermi_level": {"−1.5 to 0 eV": 0.48, "−0.3 to 0 eV": 0.81, "0 to 0.3 eV": 0.97, "0 to 1.5 eV": 1.14}, "shares_at_the_fermi_level_percent": {"Ba 5d": 69, "Ag 4d": 1, "the rest": 30}, "states_at_the_fermi_level_per_eV_per_atom_of_its_element": {"Ba 5d": 1.08, "Ag 4d": 0.028}}, "structure": {"cell": {"a": 5.749, "c": 28.447}, "sites": [["Ba", "6c", 0, 0, 0.1231], ["Ba", "6c", 0, 0, 0.373], ["Ag", "3a", 0, 0, 0], ["Ag", "6c", 0, 0, 0.2485]], "relaxed_in": "r²SCAN", "starting_structure": "a calculated one from the Alexandria database"}, "ground_state": {"method": "r²SCAN", "program": "our DFT code", "energy_above_hull_meV_per_atom": 40, "magnetic_order": "none"}, "notes_on_the_results": {"notes": ["Within 1.5 eV of the Fermi level the density of states, per eV and atom and averaged over about 0.1 eV, is highest (1.59) at +1.00 eV. Unaveraged, it is under 0.002, as in a gap or a very light band, from about −1.93 to −1.38 eV."]}, "run_times": {"this_property": ["Our DFT code, r²SCAN single point with density of states, 2 runs (7 atoms, 7×7×7 k-mesh, 14×14×14 k-mesh for the density of states): 36 to 39 s each on 16 vCPUs (AMD EPYC).", "Of these, the runs added for the analysis of the shells (methods run: r²SCAN) used 10 vCPU-minutes.", "Of these, the runs added for the analysis of the Fermi level (methods run: r²SCAN) used 9.6 vCPU-minutes.", "A calculation may also rest on runs that weren't added for it."]}}